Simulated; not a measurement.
{"formula": "Mg4Ir2InSn", "space_group": "P-6m2", "property": "electric field gradients and quadrupole couplings", "method": {"name": "r²SCAN", "program": "dft", "known_error": "These runs use's own PAW data, which differ from the ground state's."}, "notes": ["The gradients are for atoms at rest. Vzz is the tensor's principal value of largest size. A coupling is the size of eQVzz/h, for the isotope's tabulated quadrupole moment Q (Stone, IAEA, INDC(NDS)-0833, 2021). A site's number counts its element's sites in the structure's order.", "Spin–orbit coupling is left out, which can move the gradients at and beside Ir, In and Sn. In our tests it moved some heavy elements' by next to nothing, and Bi's in Bi₂Se₃ by over half."], "caution": "Some of these results are doubtful; see the notes after them.", "structure": {"cell": {"a": 4.578, "c": 8.459}, "sites": [["Mg", "2g", 0, 0, 0.3244], ["Mg", "2h", "1/3", "2/3", 0.1699], ["Ir", "1a", 0, 0, 0], ["Ir", "1d", "1/3", "2/3", 0.5], ["In", "1e", "2/3", "1/3", 0], ["Sn", "1f", "2/3", "1/3", 0.5]], "relaxed_in": "r²SCAN", "starting_structure": "a calculated one from the Open Quantum Materials Database"}, "values": {"sites": {"Mg1": {"Vzz_1e21_V_per_m2": -1.15, "asymmetry": 0.0, "isotope": "25Mg", "quadrupole_coupling_size_MHz": 5.54, "highest_NQR_line_MHz": 1.66}, "Mg2": {"Vzz_1e21_V_per_m2": -0.96, "asymmetry": 0.0, "isotope": "25Mg", "quadrupole_coupling_size_MHz": 4.63, "highest_NQR_line_MHz": 1.39}, "Ir1": {"Vzz_1e21_V_per_m2": -5.3, "asymmetry": 0.0, "Vzz_axis": "along c (towards a neighbouring Mg)", "isotope": "191Ir", "quadrupole_coupling_size_MHz": 105, "highest_NQR_line_MHz": 52.3}, "Ir2": {"Vzz_1e21_V_per_m2": 4.33, "asymmetry": 0.0, "Vzz_axis": "along c (towards a neighbouring Mg)", "isotope": "191Ir", "quadrupole_coupling_size_MHz": 85.4, "highest_NQR_line_MHz": 42.7}, "In": {"Vzz_1e21_V_per_m2": 28.2, "asymmetry": 0.0, "isotope": "115In", "quadrupole_coupling_size_MHz": 527, "highest_NQR_line_MHz": 87.9}, "Sn": {"Vzz_1e21_V_per_m2": 33.7, "asymmetry": 0.0}}}, "ground_state": {"method": "r²SCAN", "program": "dft", "energy_above_hull_meV_per_atom": 12, "magnetic_order": "none"}, "notes_on_the_results": {"notes": ["At Ir1, a coarser mesh of k-points changes the gradient by 20%.", "At Ir2, a coarser mesh of k-points changes the gradient by 9%.", "By Löwdin's projections in the DFT code, Ir1's d orbitals hold 8.56 electrons, and dxy + dx²−y² − (dxz + dyz)/2 − dz² is −0.12, with z along the axis of Vzz; Ir2's d orbitals hold 8.53 electrons, and dxy + dx²−y² − (dxz + dyz)/2 − dz² is −0.09, with z along the axis of Vzz. These counts move charge from anions to cations, so they compare only between sites with like neighbours, and to about 0.03 electron. A positive imbalance makes Vzz more positive, but uneven p orbitals, which aren't counted, often outweigh it.", "The gradient at Ir1 and Ir2 is less sure than the known error says.", "At Mg1, Mg2, In and Sn, a coarser mesh of k-points may change the gradient by up to a quarter, or by 0.04 × 10²¹ V/m² where it is small."]}, "run_times": {"this_property": ["r²SCAN single point with electric field gradients (8 atoms, 3,240 k-points): 2.1 min on 4 vCPUs (Intel Xeon).", "r²SCAN single point with electric field gradients on a coarser k-mesh as a check (8 atoms, 1,568 k-points): 48 s on 4 vCPUs (Intel Xeon).", "r²SCAN single point (8 atoms, 726 k-points): 22 s on 4 vCPUs (AMD EPYC).", "Together these used 13 vCPU-minutes."]}}